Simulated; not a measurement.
{"formula": "CaIn2SnCl6", "space_group": "R3", "property": "effective masses", "method": {"name": "r²SCAN+rVV10 without spin–orbit coupling or phonons, as the bare bands' conductivity masses, averaged over each edge's carriers at 300 K", "program": "The DFT code and BoltzTraP2 26.3.1", "known_error": "In our tests against HSE06 with spin–orbit coupling, r²SCAN's mean masses were 8% off for the electrons of 12 semiconductors and 13% off for the holes of nine, which were mostly too light."}, "notes": ["A carrier's mass is the harmonic mean over directions.", "The distance to the next band is the least at one k-point, among the states within 0.1 eV of the edge.", "Spin–orbit coupling on its heavy atoms can change the masses markedly.", "Coordinates of k are in the reciprocal axes of the conventional cell.", "The remaining notes are on the crystal's structure and ground state.", "The gap of a halide in r²SCAN+rVV10 is typically 25 to 35% too narrow, by our tests."], "values": {"electron_mass_mₑ": 1.6, "electron_masses_by_direction_mₑ": {"in the ab plane": 4.5, "along c": 0.7}, "electron_density_of_states_mass_mₑ": 3.0, "effective_density_of_conduction_states_at_300_K_per_cm3": 1.3e+20, "conduction_bottom_at": "zone-boundary point k = (0, 0, 1.5)", "distance_to_the_next_conduction_band_eV": 0.46, "hole_mass_mₑ": 1.5, "hole_masses_by_direction_mₑ": {"in the ab plane": 1.6, "along c": 1.3}, "hole_density_of_states_mass_mₑ": 1.3, "effective_density_of_valence_states_at_300_K_per_cm3": 3.8e+19, "valence_top_at": "zone-boundary point k = (0, 0, 1.5)", "distance_to_the_next_valence_band_eV": 0.05}, "structure": {"cell": {"a": 7.736, "c": 17.038}, "sites": [["Ca", "3a", 0, 0, 0], ["In", "3a", 0, 0, 0.2366], ["In", "3a", 0, 0, 0.7373], ["Sn", "3a", 0, 0, 0.4959], ["Cl", "9b", 0.0222, 0.5907, 0.2631], ["Cl", "9b", 0.0521, 0.4234, 0.7716]], "relaxed_in": "r²SCAN+rVV10", "starting_structure": "a calculated one from the Alexandria database"}, "ground_state": {"method": "r²SCAN+rVV10", "program": "dft", "energy_above_hull_meV_per_atom": 73, "magnetic_order": "none"}, "run_times": {"this_property": ["r²SCAN+rVV10 single point with band energies (10 atoms, 50 k-points, bands at 30 k-points): 25 s on 4 vCPUs (Intel Xeon).", "r²SCAN+rVV10 single point with band energies, 4 runs (10 atoms, 50 k-points): from 28 s (bands at 157 k-points) to 54 s (bands at 320 k-points) on 16 vCPUs (Intel Xeon), summing to 3.0 min.", "BoltzTraP2, band interpolation and Boltzmann transport (10 atoms, 5 bands, 425 irreducible k-points): 3 s on 4 vCPUs (AMD EPYC).", "Together these used 50 vCPU-minutes."]}}